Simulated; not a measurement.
{"molecule": "AlF(OH)", "what": "The cross section and rate for the ionisation of fluoro(hydroxo)aluminium by electrons, with its polarisability, in the gas", "formula": "HAlFO", "ligands": {"OH": "hydroxo"}, "about": "Each species is calculated as one molecule in vacuum, in its lowest form found. Molecules are chosen to fill series, and some have never been made.", "series": ["The ions of MF(OH), in the gas", "The ions of Al(OH)X, in the gas", "The ions of AlFX, in the gas", "The ions of AlFₙ(OH), in the gas", "The ions of AlF₂₋ₙ(OH)ₙ, in the gas", "The ions of AlF(OH)ₙ, in the gas"], "method": {"structure": "The lowest form found of the neutral, a doublet, from starts that the learned potential OrbMol-v2 proposed. It was relaxed in ωB97X-D3(BJ), in PySCF.", "cross_section": "The binary-encounter-Bethe (BEB) model of Kim and Rudd (Phys. Rev. A 50, 3954), a formula with no fitted constant, on the binding and kinetic energies of Hartree–Fock orbitals from PySCF 2.15.1. Those are in def2-TZVP. The level with the largest share (96%) of the orbital that ωB97X-D3(BJ)'s ion lacks is moved to ωB97M-V's vertical ionisation energy, as is any that lies above that, and the others keep Hartree–Fock's energies, which are often too deep. The rates depend strongly on those levels, so they're rougher than the peak. It's the total over all the ions that a collision gives, but leaves out excitation followed by autoionisation. Orbitals of like energies are listed together. Atoms beyond Ne have that basis uncontracted, and SBKJC core potentials, after Huo and Kim (Chem. Phys. Lett. 319, 576). Ionisation from those cores is left out.", "on_G₀W₀'s_levels": "The same sum, on ωB97X-D3(BJ)'s orbitals in that basis, with their binding energies from PySCF's G₀W₀ (density-fitted, by analytic continuation), and with no level moved. Each estimates a band of the photoelectron spectrum, without spin–orbit coupling, though beyond about 20 eV a real band often breaks up into satellites. Levels that DFT puts deeper than 40 eV only keep DFT's energies, and are marked so. A level's make-up is Löwdin's, in the free atoms' orbitals. Each spin has levels of its own, which only roughly stand for the ion's multiplets.", "dipole_and_polarisability": "ωB97M-V without its VV10 term, in PySCF, with all electrons in x2c-TZVPPall and diffuse functions. The polarisability is the electronic part alone, from the dipole in small static fields."}, "checks_against_measurements": ["On 13 measured peak cross sections of main-group molecules (etchants, CO2 and halides of Si, Ga, Ge and Sn), BEB on Hartree–Fock's levels is off by a mean of 1.54 Å² (20.6%), and it misses the limits that were set beforehand (20% in values, 50% in their differences, and 85% of those with the right sign). Its mean signed error is -9.8%, and its largest is 3.71 Å². Its differences between related molecules are 38% off, and 10 of the 11 that are clearly not zero have the right sign. On those 13, BEB on G₀W₀'s levels is off by 22.7%, and misses the limits too. On 7 more (alcohols, oxides of nitrogen and C2H2), which are too few to judge, the two are off by 12.5% and 20.6%, or 16.1% and 19.5% with a rough value for SiMe4.", "The rates, and the cross sections away from the peak, aren't checked.", "On 240 measured photoelectron bands up to 20 eV, of 50 small closed-shell molecules with no metal (matched in order), G₀W₀ is off by a mean of 0.24 eV (1.6%) and at most 1.0 eV, which passes the limit of 3% that was set beforehand. On 58 measured first bands of closed shells, many with heavy atoms, G₀W₀ is off by a mean of 0.15 eV (1.3%) and at most 0.5 eV, which passes the limit of 3% that was set beforehand. Radicals' aren't checked.", "On 16 measured polarisabilities (of hydrides, halides, three metallocenes and OsO4), ωB97M-V is off by a mean of 0.31 Å³ (3.6%), which passes the limit of 6% that was set beforehand, as do its trends. It had no case like this one, so this counts as unchecked."], "vertical_ionisation_energy_eV": {"ωB97M-V": 8.74, "PBE0-D3(BJ)": 8.96, "r²SCAN-D4": 8.93, "B2GP-PLYP-D3(BJ)": 8.84, "CCSD(T)": 8.79}, "Hartree–Fock_orbitals_[binding_eV,kinetic_eV,electrons]": [[9.3, 17.9, 1, "moved to the ionisation energy"], [13.9, 56.1, 2], [14.4, 55.7, 1], [15.1, 55.9, 1], [16.8, 79.7, 4], [17.7, 74.1, 1], [18.1, 72.7, 1], [19.1, 53.9, 2], [35.8, 72.2, 2], [41.7, 104.0, 2], [559.2, 794.4, 2], [714.2, 1013.4, 2]], "BEB_cross_section_Å²": {"10 eV": 0.161, "12 eV": 0.411, "15 eV": 0.772, "20 eV": 1.7, "30 eV": 3.32, "50 eV": 4.75, "70 eV": 5.2, "100 eV": 5.25, "200 eV": 4.43, "500 eV": 2.75, "1000 eV": 1.71}, "its_peak": {"eV": 86, "Å²": 5.28}, "BEB_rate_coefficient_for_Maxwellian_electrons_m³_per_s": {"kT = 2 eV": {"value": 2e-16, "with_the_methods'_highest_and_lowest_ionisation_energies": [1.7e-16, 2e-16]}, "kT = 3 eV": {"value": 1.2e-15, "with_the_methods'_highest_and_lowest_ionisation_energies": [1.1e-15, 1.2e-15]}, "kT = 5 eV": {"value": 6.9e-15, "with_the_methods'_highest_and_lowest_ionisation_energies": [6.5e-15, 6.9e-15]}, "kT = 10 eV": {"value": 3.4e-14, "with_the_methods'_highest_and_lowest_ionisation_energies": [3.3e-14, 3.4e-14]}}, "on_G₀W₀'s_levels": {"G₀W₀_levels_[binding_eV,kinetic_eV,electrons,make-up]": [[9.1, 22.2, 1, "55% Al 3s, 23% Al 3p"], [12.6, 57.3, 2, "92% O 2p"], [13.1, 56.5, 1, "87% O 2p"], [13.6, 57.1, 1, "81% O 2p"], [15.0, 79.4, 4, "93% F 2p"], [16.2, 77.0, 2, "84% F 2p"], [17.9, 50.9, 2, "66% O 2p"], [31.0, 72.9, 2, "74% O 2s"], [35.8, 104.7, 2, "89% F 2s"], [522.8, 793.9, 2, "100% O 1s", "DFT's"], [672.7, 1012.9, 2, "100% F 1s", "DFT's"]], "BEB_cross_section_Å²": {"10 eV": 0.0971, "12 eV": 0.306, "15 eV": 0.777, "20 eV": 1.98, "30 eV": 3.77, "50 eV": 5.37, "70 eV": 5.85, "100 eV": 5.88, "200 eV": 4.94, "500 eV": 3.05, "1000 eV": 1.89}, "its_peak": {"eV": 85, "Å²": 5.93}, "BEB_rate_coefficient_for_Maxwellian_electrons_m³_per_s": {"kT = 2 eV": 1.6e-16, "kT = 3 eV": 1.2e-15, "kT = 5 eV": 7.4e-15, "kT = 10 eV": 3.8e-14}, "agreement": "Its first level, at 9.06 eV, is 4% above ωB97M-V's vertical ionisation energy. Its peak is 12% above that on Hartree–Fock's levels, and its rate at kT = 3 eV is 4% below theirs."}, "in_ωB97M-V": {"dipole_moment_D": 2.93, "mean_polarisability_Å³": 5.69}, "atoms_in_ωB97X-D3(BJ)_Å": "Al 0.000 0.000 0.000; F 1.260 -1.072 0.099; O 0.364 1.592 -0.466; H -0.293 2.282 -0.555", "run_times": ["ωB97X-D3(BJ) relaxations of a neutral species, with its vibrations, and its single points in four functionals and with spin–orbit coupling, and its ions at that structure, its Hartree–Fock orbitals and its dipole in small fields, in PySCF (4 atoms): 100 s on 4 vCPUs (AMD EPYC).", "ωB97X-D3(BJ) single points of a neutral and its cation, with the neutral's Hartree–Fock orbitals and G0W0 levels, in PySCF (4 atoms): 22 s on 4 vCPUs (Intel Xeon)."]}